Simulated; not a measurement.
{"formula": "CaPtSi", "space_group": "P2_1/c", "property": "plasma frequency and Fermi velocity", "method": {"name": "r²SCAN", "program": "The DFT code and BoltzTraP2 26.3.1", "known_error": "In our tests on 28 metals, its plasma frequencies missed the measured ones by 13% in the median and were mostly too high, most of all in the magnets Fe and FeSn, at 1.7 and 2.6 times the measured."}, "notes": ["BoltzTraP2 interpolated the bands from 648 irreducible k-points. The sums over the Fermi surface are at 300 K, without spin–orbit coupling. The plasma frequency is Drude's, unscreened. All electrons are taken to have one mean free path λ, which isn't calculated. Correlations that make electrons heavier are left out.", "The remaining notes are on the crystal's structure and ground state.", "A real form can lie above another if it is made at high pressure or temperature. DFT can also misrank two forms, as r²SCAN puts rutile above anatase, and hcp Co above bcc."], "values": {"plasma_frequency_eV": 2.68, "rms_fermi_velocity_1e5_m_per_s": 5.15, "resistivity_times_mean_free_path_1e-16_ohm_m2": 36.9, "lowest_plasma_frequency_eV": 2.02, "highest_plasma_frequency_eV": 3.04, "resistivity_times_mean_free_path_along_best_axis_1e-16_ohm_m2": 30.4, "resistivity_times_mean_free_path_along_worst_axis_1e-16_ohm_m2": 62.1}, "structure": {"cell": {"a": 5.935, "b": 5.9, "c": 7.699, "beta": 117.79}, "sites": [["Ca", "4e", 0.2039, 0.1299, 0.3868], ["Pt", "4e", 0.3759, 0.6078, 0.3095], ["Si", "4e", 0.2381, 0.6221, 0.5556]], "relaxed_in": "r²SCAN", "starting_structure": "a calculated one from the Materials Project"}, "ground_state": {"method": "r²SCAN", "program": "dft", "energy_above_hull_meV_per_atom": 23, "magnetic_order": "none"}, "notes_on_the_results": {"notes": ["The plasma frequency is 3.04 eV at 16° from a, 2.87 along b and 2.02 at 16° from the normal to the ab plane, with a root mean square of 2.68. On their own k-mesh, these sums have 0.21 states per eV and atom at the Fermi level.", "The resistivity times λ is 30.4 × 10⁻¹⁶ Ω m² at 14° from a, 31.0 along b and 62.1 at 14° from the normal to the ab plane, with a harmonic mean of 36.9.", "The remaining notes are on the crystal's structure and ground state.", "The crystal lies 23 meV per atom above another structure of this formula, one from the Materials Project in space group P2_13."]}, "run_times": {"this_property": ["r²SCAN single point with band energies, 5 runs (12 atoms, 200 k-points): from 11 s (bands at 93 k-points) to 25 s (bands at 648 k-points) on 16 vCPUs (AMD EPYC), summing to 94 s.", "BoltzTraP2, band interpolation and Boltzmann transport, 3 runs (12 atoms, 4 bands): from 2 s (93 irreducible k-points) to 4 s (648 irreducible k-points) on 4 vCPUs (AMD EPYC), summing to 9 s.", "Together these used 26 vCPU-minutes."]}}